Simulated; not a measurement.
{"formula": "Hf2CTe", "space_group": "P6_3/mmc", "property": "optical response and colour of a metal", "method": {"name": "r²SCAN", "program": "dft", "known_error": "In our tests on 21 metals, its reflectance near 633 nm missed the measured one by 4 percentage points in the median, but by 19 to 28 in copper, TiN and AuAl₂, and in an earlier test by 38 in VN."}, "notes": ["The spectrum is that of independent particles, without local fields or spin–orbit coupling. The free electrons' damping isn't calculated, but taken as 0.1 eV. The transitions between bands are smeared by 0.1 eV, and their lifetimes, which would smooth peaks and dips, are left out.", "A reflectance is a flat surface's at normal incidence, and the colour is that of its mirror reflection in daylight. They and ε are means over polarisations. The film is free-standing and has that mean ε, and the sunlight is AM1.5G. The sphere is far smaller than the wavelength, and a value for a range is a mean over photon energy.", "The lowest plasmon is taken as the first energy at which ε₁ rises through zero with an ε₂ under 2, or under 5 if that zero is sharp. The strongest peak of energy loss can lie far higher. Over 8 eV ε₁ often grazes zero, so the plasmon can be many eV wide, and another zero could have counted. Its energy hasn't been tested against measurement."], "structure": {"cell": {"a": 3.52, "c": 13.094}, "sites": [["Hf", "4f", "1/3", "2/3", 0.5875], ["C", "2a", 0, 0, 0], ["Te", "2c", "1/3", "2/3", 0.25]], "relaxed_in": "r²SCAN", "starting_structure": "a calculated one from the Open Quantum Materials Database"}, "values": {"unscreened_plasma_energy_of_free_electrons_eV": 3.5, "least_unscreened_plasma_energy_over_polarisations_eV": 3.11, "polarisation_of_plasmon_and_onset": "across c", "lowest_plasmon_eV": 19.4, "interband_onset_eV": null, "reflectance_percent": {"450 nm": 35, "550 nm": 45, "633 nm": 51, "650 nm": 51}, "permittivity_at_633_nm": {"ε1": 0.01, "ε2": 15}, "interband_ε2": {"0.5 eV": 39, "0.75 eV": 36, "1 eV": 28, "1.25 eV": 25, "1.5 eV": 21, "2 eV": 14, "3 eV": 8.9, "5 eV": 12}, "colour_CIELAB": {"L*": 73, "a*": 2, "b*": 12, "C*": 12}, "sunlight_absorbed_by_an_opaque_piece_percent": 50, "daylight_through_a_10_nm_film_percent": 36, "width_of_hyperbolic_range_eV": 0.0, "absorption_of_a_small_sphere_in_water_um2_per_um3": {"400 to 700 nm": 18, "700 to 1350 nm": 5.9}, "mean_interband_ε2_from_800_to_2500_nm": 29}, "ground_state": {"method": "r²SCAN", "program": "dft", "energy_above_hull_meV_per_atom": 23, "magnetic_order": "none"}, "notes_on_the_results": {"notes": ["The free electrons' plasma energy is 3.50 eV (3.7 across c and 3.1 along c). The plasmon is given for light polarised across c, where the crystal conducts best. That polarisation's ε₁ first rises through zero at 1.10 eV, but with an ε₂ of 29 that is too damped to count as a plasmon. The lowest zero that is sharp, or has little loss, is the plasmon at 19.40 eV.", "Up to 8 eV, the mean ε₂ of the transitions between bands has local peaks of 39 at 0.6 eV and 13 at 4.7 eV. For light polarised across c, the ε₂ of the transitions between bands is already over 1 at 0.3 eV, the lowest energy that is looked at, so no onset is given. A clear window, in which it stays under 1 just above the plasmon, is looked for only where the plasmon lies under 5 eV.", "At 633 nm, by axis, ε is −4.0 + 15i across c and 8.1 + 15i along c. Depending on the polarisation, it reflects 55% across c and 43% along c, a contrast of 12 points.", "Between 0.5 and 5 eV, a small sphere of it in water absorbs with its most prominent peak at 2.47 eV, where its cross-section for each volume is 22 μm² per μm³ and ε is 0.10 + 8.7i for the polarisation that absorbs most. By 5 eV that cross-section has risen further, to 35. The sphere's plasmon needs ε₁ near −3.5 and a small ε₂.", "From 1.26 eV to 2.45 eV, ε₁ is negative for one polarisation and positive for another, and that is the widest of several such stretches. But to count as hyperbolic it has to be larger in size than ε₂ in both, and no such range is 0.05 eV wide. Within that stretch it comes nearest at 1.96 eV, where ε is −4.0 + 15i across c and 8.1 + 15i along c."]}, "run_times": {"this_property": ["r²SCAN single point with independent-particle optics (8 atoms, 576 k-points, 135 bands, k·p interpolation between the k-points): 1.8 min on 4 vCPUs (AMD EPYC)."]}}